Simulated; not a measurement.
{"formula": "C6H6N4O2", "space_group": "P-1", "property": "electric field gradients and quadrupole couplings", "method": {"name": "r²SCAN+rVV10", "program": "dft", "known_error": "In our tests on 74 crystals, 83 quadrupole couplings of various elements lay typically 10% from the measured ones, and within 25% four times in five, though small ones can be far off."}, "notes": ["The gradients are for atoms at rest. Vzz is the tensor's principal value of largest size. A coupling is the size of eQVzz/h, for the isotope's tabulated quadrupole moment Q (Stone, IAEA, INDC(NDS)-0833, 2021). A site's number counts its element's sites in the structure's order.", "Our tests had no ²H, and no ¹⁴N in a molecule. Where water or a CH₃, NH₃ or NH₄ group turns, a measured coupling is an average, and can be far smaller.", "The remaining notes are on the crystal's structure and ground state.", "In a crystal of molecules, the gap in r²SCAN+rVV10 was typically 35 to 45% narrower than by G₀W₀ in our tests."], "values": {"sites": {"C1": {"Vzz_1e21_V_per_m2": 3.43, "asymmetry": 0.23}, "C2": {"Vzz_1e21_V_per_m2": 2.2, "asymmetry": 0.45}, "C3": {"Vzz_1e21_V_per_m2": 2.77, "asymmetry": 0.39}, "C4": {"Vzz_1e21_V_per_m2": 3.2, "asymmetry": 0.6}, "C5": {"Vzz_1e21_V_per_m2": 3.48, "asymmetry": 0.21}, "C6": {"Vzz_1e21_V_per_m2": 3.7, "asymmetry": 0.62}, "H1": {"Vzz_1e21_V_per_m2": 3.44, "asymmetry": 0.16, "isotope": "2H", "quadrupole_coupling_size_MHz": 0.238, "highest_NQR_line_MHz": 0.188}, "H2": {"Vzz_1e21_V_per_m2": 2.76, "asymmetry": 0.08, "isotope": "2H", "quadrupole_coupling_size_MHz": 0.19, "highest_NQR_line_MHz": 0.146}, "H3": {"Vzz_1e21_V_per_m2": 3.12, "asymmetry": 0.12, "isotope": "2H", "quadrupole_coupling_size_MHz": 0.216, "highest_NQR_line_MHz": 0.168}, "H4": {"Vzz_1e21_V_per_m2": 3.38, "asymmetry": 0.19, "isotope": "2H", "quadrupole_coupling_size_MHz": 0.233, "highest_NQR_line_MHz": 0.186}, "H5": {"Vzz_1e21_V_per_m2": 2.62, "asymmetry": 0.07, "isotope": "2H", "quadrupole_coupling_size_MHz": 0.181, "highest_NQR_line_MHz": 0.139}, "H6": {"Vzz_1e21_V_per_m2": 2.97, "asymmetry": 0.18, "isotope": "2H", "quadrupole_coupling_size_MHz": 0.205, "highest_NQR_line_MHz": 0.163}, "O1": {"Vzz_1e21_V_per_m2": -13.7, "asymmetry": 0.43, "isotope": "17O", "quadrupole_coupling_size_MHz": 8.5, "highest_NQR_line_MHz": 2.47}, "O2": {"Vzz_1e21_V_per_m2": -13.6, "asymmetry": 0.54, "isotope": "17O", "quadrupole_coupling_size_MHz": 8.43, "highest_NQR_line_MHz": 2.4}, "N1": {"Vzz_1e21_V_per_m2": -10.6, "asymmetry": 0.47, "Vzz_axis": "at 57° to its shortest bond (to C)", "isotope": "14N", "quadrupole_coupling_size_MHz": 5.22, "highest_NQR_line_MHz": 4.52}, "N2": {"Vzz_1e21_V_per_m2": -6.53, "asymmetry": 0.24, "Vzz_axis": "at 87° to the line to its nearest atom, an H", "isotope": "14N", "quadrupole_coupling_size_MHz": 3.23, "highest_NQR_line_MHz": 2.62}, "N3": {"Vzz_1e21_V_per_m2": -10.5, "asymmetry": 0.4, "Vzz_axis": "at 57° to its shortest bond (to C)", "isotope": "14N", "quadrupole_coupling_size_MHz": 5.17, "highest_NQR_line_MHz": 4.39}, "N4": {"Vzz_1e21_V_per_m2": -5.15, "asymmetry": 0.48, "Vzz_axis": "at 87° to the line to its nearest atom, an H", "isotope": "14N", "quadrupole_coupling_size_MHz": 2.55, "highest_NQR_line_MHz": 2.21}}}, "structure": {"cell": {"a": 4.983, "b": 7.008, "c": 9.858, "alpha": 71.62, "beta": 80.42, "gamma": 80.26}, "sites": [["C", "2i", 0.0041, 0.3152, 0.2079], ["C", "2i", 0.0366, 0.062, 0.7492], ["C", "2i", 0.0824, 0.0907, 0.2738], ["C", "2i", 0.1913, 0.7014, 0.4253], ["C", "2i", 0.2245, 0.0226, 0.8618], ["C", "2i", 0.3216, 0.8516, 0.4426], ["H", "2i", 0.1755, 0.5698, 0.0892], ["H", "2i", 0.2279, 0.5451, 0.4912], ["H", "2i", 0.2809, 0.3236, 0.7986], ["H", "2i", 0.4069, 0.3505, 0.1353], ["H", "2i", 0.4683, 0.8163, 0.5198], ["H", "2i", 0.4671, 0.1651, 0.9359], ["O", "2i", 0.2345, 0.6087, 0.7684], ["O", "2i", 0.2684, 0.8504, 0.9483], ["N", "2i", 0.0174, 0.7446, 0.3287], ["N", "2i", 0.2098, 0.4174, 0.1329], ["N", "2i", 0.2658, 0.045, 0.3678], ["N", "2i", 0.3373, 0.1806, 0.8618]], "relaxed_in": "r²SCAN+rVV10", "starting_structure": "a measured one from the Crystallography Open Database"}, "ground_state": {"method": "r²SCAN+rVV10", "program": "dft", "energy_above_hull_meV_per_atom": 176, "magnetic_order": "none"}, "notes_on_the_results": {"notes": ["By Löwdin's projections, N1's p orbital along the axis of Vzz holds 1.62 electrons, and the two across it 1.12 each on average; N2's p orbital along the axis of Vzz holds 1.62 electrons, and the two across it 1.30 each on average; N3's p orbital along the axis of Vzz holds 1.62 electrons, and the two across it 1.12 each on average. These counts move charge from anions to cations, so they compare only between sites with like neighbours, and to about 0.03 electron. In our tests such counts followed large changes of a gradient, but not always those of about 10%."]}, "run_times": {"this_property": ["r²SCAN+rVV10 single point with electric field gradients (36 atoms, 140 k-points): 17 s on 16 vCPUs (AMD EPYC).", "r²SCAN+rVV10 single point (36 atoms, 140 k-points): 20 s on 16 vCPUs (AMD EPYC).", "Together these used 9.9 vCPU-minutes."]}}